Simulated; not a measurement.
{"step": "WOCl4* + AlH3* → AlH3Cl* + WOCl3*", "face": "W(110)", "about": "Part of a network of reactions for the thermal atomic layer deposition of W on itself. The slab was cut from the crystal at rev-vdW-DF2's lattice (a = 3.172 Å), and is 6.7 Å thick, with its lowest 50% of atoms held. In rev-vdW-DF2's tests of this slab with Cl, CO and an adatom, a finer k-mesh than the energies' moved an energy of adsorption by up to 0.04 eV (2.1%), a wider cell (where the site was the same) by 0.010 eV (0.5%), and more held layers by 0.02 eV (0.8%), where the percentages are of those energies' mean size.", "method": "Plane-wave PAW DFT in our DFT code. rev-vdW-DF2 made the structures and vibrations, from starts that learned potentials proposed, and r²SCAN+rVV10, optB88-vdW and RPBE are single points on those structures. optB88-vdW is close kin to rev-vdW-DF2, so their agreement shows little, and RPBE has no dispersion, so it binds large fragments too weakly. A star marks what is adsorbed. Each fragment is alone in its cell on a clean face, where a film that grows is crowded and rough. Energies are electronic, with no zero-point energy unless they say so. The slab is W64, with its lowest 32 atoms held, in a cell of 1.14 nm² by 25 Å, with a dipole correction. Its k-mesh is 3×3 for structures and 3×3 for energies, which are extrapolated from a Gaussian smearing of 0.2 eV. Each energy had a search for lower electronic states. rev-vdW-DF2's also tested for a magnet, and the other methods have spin only where it found one. Reactants and products are each at their lowest found, and apart, from runs that aren't among those timed here. For a metal complex that any cycle doses, a whole silane, H2, O2, O3 and N2O, that is only among the forms in which it lands from the gas.", "search": "The learned potential PET-MAD began 36 scans and 80 guesses with the bonds half made, and refined the lowest.", "known_errors": ["Against 9 binding energies of H, O and small molecules on Ru, Rh and Ir, derived from measurements, the mean absolute error was 0.33 eV (29% of the mean size) in rev-vdW-DF2, 0.49 (43%) in r²SCAN+rVV10, 0.33 (29%) in optB88-vdW and 0.29 (25%) in RPBE. In rev-vdW-DF2, all of them were too strong. RPBE's error is mostly that of NH₃ and two alkanes, which it binds too weakly or not at all. In rev-vdW-DF2, 7 differences between them of over 0.2 eV (0.61 on average) were 25% off, and 100% had the right sign. So rev-vdW-DF2 missed our pass mark (0.2 eV and 25%, with differences under 50% off and 85% right in sign). Trends between faces are barely tested. No measured case had a halogen, a precursor or a large ligand, or was on Mo or a compound.", "In all 26 whole reactions that were checked against tabulated enthalpies (of metal halides, carbonyls and RuO₄), all four methods put the way from the gaseous precursor to the film too far uphill, by a mean 1.6 to 1.9 eV a molecule (47% to 57% of the mean size). Their spread doesn't show this error, and how it's shared among the steps is unknown.", "A random 162 steps were searched again on PET-MAD alone, about three times as hard and from another seed. In rev-vdW-DF2 its top was over 0.1 eV lower (about 14% of a typical barrier) in 24, and that much higher in 11. Only 10 of the lower ones were converged saddles that lead to the products, and those were at most 0.5 eV lower.", "As a test of the program alone, VASP made r²SCAN+rVV10 single points on the same structures for 1099 steps of smaller fragments without spin. Its barriers differed from our DFT code's by a mean 0.004 eV (0.6% of their mean size), and by at most 0.03."], "outcome": "Its barrier is unknown, which doesn't show that the step is slow. The search with the potential found no path from these reactants to these products.", "reaction_energy_eV": {"rev-vdW-DF2": -1.19, "r²SCAN+rVV10": -1.25, "optB88-vdW": -1.24, "RPBE": -1.66, "range": "0.47 eV, 35% of their mean size (0.06 eV without RPBE)", "signs": "agree"}, "run_times": ["a search for a fragment's poses with the learned potential PET-MAD (70 atoms): 774 s on 16 vCPUs (AMD EPYC).", "a search for a step's saddles with the learned potential PET-MAD (74 atoms): 1,416 s on 16 vCPUs (Intel Xeon)."]}